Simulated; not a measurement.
{"material": "A free film of monoclinic (P2₁/c) Hf0.5Zr0.5O2 with (001) faces, 6 layers of cations thick, at +3% biaxial strain, bare", "series": ["A free film of monoclinic (P2₁/c) Hf0.5Zr0.5O2 with (001) faces, 6 layers of cations thick, bare. What changes is the strain.", "A free film of a compound in the phase monoclinic (P2₁/c) with (001) faces, 6 layers of cations thick, at +3% biaxial strain, bare. What changes is the compound.", "A free film of Hf0.5Zr0.5O2 with faces that come from the fluorite cube's {100}, 6 layers of cations thick, at +3% biaxial strain, bare. What changes is the phase and its face."], "method": "Plane-wave PAW DFT in VASP 6.6.1, with static nuclei and a 600 eV cutoff, on a neutral periodic film of Hf6Zr6O24 with 14 Å of vacuum and a dipole correction. It was cut from the crystal's r²SCAN+rVV10 structure (indexed on a cell of 5.109, 5.208 and 5.269 Å at 90.0°, 99.2° and 90.0°), with a face of 5.262 × 5.364 Å at 90.0°. Hf and Zr fill alternate planes, which cross the film. Energies are on a 2×2 k-mesh that is shifted off Γ. Levels are on a 2×2 one with Γ, which can miss a band's edge, and so are HSE06's energies, as differences from r²SCAN+rVV10's. One-shot HSE06 is HSE06's energy and levels on r²SCAN+rVV10's orbitals, without self-consistency. There is no vibrational energy, substrate or electrode. The learned potential PET-MAD, with an electrostatic term of ours, relaxed 374 arrangements of a face on 1 cut between the layers of cations, with the inside held, and then 18 whole films. It also relaxed 4 starts made from the forms that like films take at another thickness or strain, in a smaller cell or in a like compound, or from its own with Hf and Zr exchanged. With steps from PET-MAD, r²SCAN+rVV10 relaxed 3 structures, and this is the lowest that keeps the phase. The others ended -0.01 and +0.37 eV from it. One that only DFT keeps may have little or no barrier against leaving its phase. No larger cell was searched, and no other phase unless this film or a like one fell into it. Every atom was free, with no symmetry. The other functionals' values are single points on that structure and on its crystal's. By our own marks, a film keeps its phase if at most a twentieth of its middle layers' bonds break, as few are new, and as vectors they lie within 0.42 Å of the crystal's on average. A bond that moves by over 1.2 Å counts as broken.", "known_errors": ["r²SCAN+rVV10's bare surface energies, as means over Wulff shapes, against 17 measured on oxides, nearly all by calorimetry on powders: 28% off on average (our mark is 25%), and 7 are too large in size; the changes between them are 79% off (mark 50%), and 37 of 49 go the right way. This missed our marks. The measurements disagree too: monoclinic ZrO2 has 3.45 J/m² by its heat of solution (Radha et al., 2009), and 1.93 by that of adsorbing water (Drazin and Castro, 2015).", "r²SCAN+rVV10's shifts of the outer atoms, against 18 from diffraction on TiO2, Al2O3, MgO and ZnO: 64% off on average (our mark is 40%), and 12 are too large in size; 16 of 18 have the right sign. This missed our marks.", "The crystals' ionisation energies in HSE06, one-shot or self-consistent, against 9 from photoemission on oxides and GaN: 7% off on average (our mark is 10%), and 3 are too large in size; the changes between them are 71% off (mark 50%), and 24 of 27 go the right way. This missed our marks.", "A search with twice the effort, from another seed, found a lower form, by over 0.02 J/m², in 0 of 40 bare films that keep their phase. The largest gain was 0.00 J/m², or 0% of their mean surface energy.", "The records give the forms so found, but a film with no such start may have missed as much.", "In PBEsol, Quantum ESPRESSO's energies for each area differ from VASP's by 1.1% on average, in 82 of our bare films.", "On average over the 306 of our bare Hf0.5Zr0.5O2 films that had both, one-shot HSE06 differs from self-consistent HSE06 by 0.2% in the energy for each area, +0.05 eV (+0.6%) in the ionisation energy and +0.13 eV (+2.4%) in the gap."], "thickness_at_the_crystal's_density_nm": 1.52, "r²SCAN+rVV10_phase": "Of the 42 bonds that its middle has as cut, it has broken 0, and it has made 0 new. As vectors they lie 0.19 Å from the crystal's. The coordination there is 6.3. So it keeps its phase.", "energies": {"about": "The film's energy over that of its crystal under the same strain, for the area of its two faces, so it's their mean.", "surface_energy_J_per_m2": {"r²SCAN+rVV10": 1.944, "r²SCAN": 1.679, "PBEsol": 1.609, "LDA": 1.875, "one-shot HSE06": 1.498, "HSE06": 1.495, "spread_as_percent_of_the_main_value": 23}, "the_compound's_usual_phase": "monoclinic (P2₁/c)", "the_film's_energy_over_that_phase's_crystal_meV_per_cation": {"r²SCAN+rVV10": 651.9, "r²SCAN": 563.8, "PBEsol": 553.8, "LDA": 669.9, "one-shot HSE06": 525.4, "HSE06": 524.0}, "its_own_crystal's_part_of_that_meV_per_cation": {"r²SCAN+rVV10": 81.1, "r²SCAN": 70.8, "PBEsol": 81.2, "LDA": 119.4, "one-shot HSE06": 85.4, "HSE06": 85.1}}, "r²SCAN+rVV10_stress": {"about": "The film's stress beyond its crystal's, as the mean of its two faces. It's positive where a face would shrink, and x is along the cell's first axis.", "surface_stress_N_per_m": {"xx": -0.64, "yy": -0.74, "xy": 4.63}, "the_crystal's_own_GPa": {"xx": 11.08, "yy": 13.04, "xy": 0.0}}, "levels_eV": {"the_top's_vacuum_over_the_bottom's": {"r²SCAN+rVV10": 0.02, "r²SCAN": 0.02, "PBEsol": 0.02, "LDA": 0.01, "HSE06": 0.01}, "about_the_edges": "Against the vacuum beside each face. The film's own edges are its last filled and first empty levels, wherever in the film they lie. The crystal's edges are those of the bulk, placed by the mean potential at the middle layers' cations, so they leave out surface states and confinement.", "the_film's_own_edges": {"r²SCAN+rVV10": {"top": {"ionisation_energy": 7.13, "electron_affinity": 3.07}, "bottom": {"ionisation_energy": 7.1, "electron_affinity": 3.04}, "gap": 4.06}, "one-shot HSE06": {"top": {"ionisation_energy": 7.89, "electron_affinity": 2.6}, "bottom": {"ionisation_energy": 7.87, "electron_affinity": 2.57}, "gap": 5.29}, "HSE06": {"top": {"ionisation_energy": 7.82, "electron_affinity": 2.66}, "bottom": {"ionisation_energy": 7.81, "electron_affinity": 2.64}, "gap": 5.17}}, "the_crystal's_edges": {"r²SCAN+rVV10": {"top": {"ionisation_energy": 7.48, "electron_affinity": 3.26}, "bottom": {"ionisation_energy": 7.46, "electron_affinity": 3.23}, "gap": 4.22}, "one-shot HSE06": {"top": {"ionisation_energy": 8.21, "electron_affinity": 2.8}, "bottom": {"ionisation_energy": 8.19, "electron_affinity": 2.77}, "gap": 5.42}, "HSE06": {"top": {"ionisation_energy": 8.18, "electron_affinity": 2.86}, "bottom": {"ionisation_energy": 8.16, "electron_affinity": 2.84}, "gap": 5.32}}}, "r²SCAN+rVV10_structure": {"about": "Coordinations are Hoppe's effective ones, with their weighted bond lengths. An anion's charge is Bader's, with its hydrogens'. A face's anions are those down to 1.2 Å under its outer layer of cations.", "space_group_within_0.05_A": "P1", "its_cut_leaves_two_like_faces": true, "the_crystal": {"coordination": 6.8, "bond_A": 2.16, "bader_charge_e": 2.67, "anions": ["4 O on 3 cations at 2.11 Å, -1.31 e", "4 O on 4 cations at 2.22 Å, -1.36 e"]}, "layers_of_cations_from_the_top": {"coordination": [4.8, 6.0, 6.3, 6.3, 6.0, 4.9], "bond_A": [2.06, 2.119, 2.141, 2.139, 2.114, 2.056], "bader_charge_e": [2.6, 2.66, 2.66, 2.66, 2.65, 2.6]}, "spacings_between_them_A": [2.643, 2.586, 2.588, 2.584, 2.677], "their_changes_from_the_crystal's_percent": [4.2, 2.0, 2.1, 1.9, 5.6], "each_face's_anions_and_any_foreign_ones_inside": {"top": ["2 O on 2 cations at 2.05 Å, -1.28 e", "2 O on 3 cations at 2.11 Å, -1.32 e"], "bottom": ["2 O on 2 cations at 2.05 Å, -1.29 e", "2 O on 3 cations at 2.09 Å, -1.32 e"]}, "cell_A": [[5.262, 0.0, 0.0], [0.0, 5.364, 0.0], [0.0, 0.0, 28.9]], "fractional_positions": {"O": "0.2553 0.6649 0.7584; 0.8008 0.1568 0.7487; 0.7513 0.6626 0.7059; 0.3299 0.2070 0.6940; 0.3171 0.7521 0.6689; 0.9154 0.3095 0.6544; 0.8446 0.8179 0.6162; 0.4567 0.2491 0.5984; 0.3982 0.7326 0.5817; 0.0170 0.1726 0.5644; 0.9331 0.6687 0.5271; 0.5499 0.2364 0.5078; 0.4875 0.7539 0.4928; 0.1097 0.3181 0.4746; 0.0283 0.8199 0.4367; 0.6378 0.2583 0.4192; 0.5825 0.7437 0.4015; 0.1946 0.1814 0.3859; 0.1350 0.6908 0.3461; 0.7222 0.2521 0.3325; 0.7303 0.8063 0.3040; 0.2978 0.3397 0.2954; 0.2663 0.8535 0.2512; 0.7996 0.3386 0.2416", "Zr": "0.4957 0.9061 0.7299; 0.6081 0.5455 0.6395; 0.6956 0.9474 0.5514; 0.7912 0.5465 0.4617; 0.8831 0.9545 0.3704; 0.0316 0.5973 0.2760", "Hf": "0.0270 0.4133 0.7224; 0.1594 0.0424 0.6299; 0.2527 0.4441 0.5391; 0.3468 0.0448 0.4497; 0.4281 0.4469 0.3621; 0.5598 0.1044 0.2713"}}, "run_times": ["a crystal's r²SCAN+rVV10 relaxation in VASP, with steps from PET-MAD, 7 runs (12 to 24 atoms): 246 to 776 s each on 16 vCPUs (AMD EPYC, Intel Xeon).", "a search of the faces with the learned potential PET-MAD, 2 runs (36 atoms): 200 to 298 s each on 16 vCPUs (AMD EPYC, Intel Xeon).", "a film's r²SCAN+rVV10 relaxation in VASP, with steps from PET-MAD, 4 runs (36 atoms): 597 to 2,220 s each on 16 vCPUs (AMD EPYC, Intel Xeon).", "relaxations with the learned potential PET-MAD (36 atoms): 44 s on 8 vCPUs (Intel Xeon).", "a film's single points in VASP, in r²SCAN+rVV10, r²SCAN, PBEsol and the LDA, with Bader's charges by critic2 (36 atoms): 714 s on 16 vCPUs (AMD EPYC).", "a film's one-shot HSE06 single point in VASP, after one in r²SCAN+rVV10 (36 atoms): 336 s on 16 vCPUs (AMD EPYC).", "a film's HSE06 single point in VASP, after one in r²SCAN+rVV10 (36 atoms): 1,637 s on 32 vCPUs (AMD EPYC).", "a crystal's single points in VASP, in r²SCAN+rVV10, r²SCAN, PBEsol and the LDA, with Bader's charges by critic2, 2 runs (12 atoms): 191 to 230 s each on 8 vCPUs (AMD EPYC).", "a crystal's one-shot HSE06 single point in VASP, after one in r²SCAN+rVV10, 4 runs (12 atoms): 128 to 210 s each on 8 vCPUs (AMD EPYC, Intel Xeon).", "a crystal's HSE06 single point in VASP, after one in r²SCAN+rVV10, 2 runs (12 atoms): 619 to 733 s each on 16 vCPUs (AMD EPYC, Intel Xeon).", "a crystal's single points in VASP, in r²SCAN+rVV10, r²SCAN, PBEsol and the LDA, with Bader's charges by critic2, 2 runs (12 atoms): 261 to 322 s each on 16 vCPUs (AMD EPYC).", "a crystal's HSE06 single point in VASP, after one in r²SCAN+rVV10, 2 runs (12 atoms): 861 to 929 s each on 32 vCPUs (AMD EPYC)."]}